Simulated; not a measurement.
{"formula": "SnC2O4", "space_group": "C2/c", "property": "orbital make-up of the electronic states", "method": {"name": "r²SCAN+rVV10, with Löwdin's projections of the states", "program": "our DFT code", "known_error": "In our tests on 61 crystals, our DFT code and VASP agreed within 0.05 eV on a centre and 1 point on a share nine times in ten, but another choice of orbitals often changes a share by 10 to 60% of itself, and typically moves a centre by 0.1 eV, or by 0.3 for an early metal's d and 0.7 for a metal's p."}, "notes": ["Our DFT code projects the states on free atoms' orbitals, made orthogonal by Löwdin's method, and our own script averages over energy, so counts and shares are approximate.", "A shell's centre is the mean energy of the middle 80% of its filled states, over all its element's atoms, and its marks are the means around their 10% and 90% points. Its count includes its share of the bonds, so a formally empty shell has one too.", "Energies are from the valence-band top, and states are counted down to −12 eV, or −17 for Sn 5s. A shell may have gaps between its marks, so its centre is a mean and needn't be a level. Weight in a distant band can pull a mark far out, and the centre too.", "The shares of the highest filled and the lowest empty state are means over any states that are degenerate with them. Those within 0.3 eV can differ, since a flatter band nearby can outweigh that state.", "The rest of the states lies in shells that aren't named, such as most elements' outer s, or in no orbital, as between the atoms.", "These states are calculated without spin–orbit coupling, which would split Sn 5p.", "The remaining notes are on the crystal's structure and ground state.", "The gap in r²SCAN+rVV10 is typically 20 to 30% too narrow, by our tests."], "caution": "Some of these results are doubtful; see the notes after them.", "structure": {"cell": {"a": 10.261, "b": 5.421, "c": 8.166, "beta": 124.76}, "sites": [["Sn", "4e", 0, 0.1245, 0.25], ["C", "8f", 0.1975, 0.2979, 0.0327], ["O", "8f", 0.066, 0.1904, 0.9596], ["O", "8f", 0.2481, 0.4735, 0.152]], "relaxed_in": "r²SCAN+rVV10", "starting_structure": "a calculated one from the Materials Project"}, "values": {"filled_shells": {"Sn 5s": {"electrons_per_atom": 1.8, "centre_eV": -3.51, "lower_mark_eV": -9.1, "upper_mark_eV": -0.2}, "Sn 5p": {"electrons_per_atom": 1.1, "centre_eV": -3.65, "lower_mark_eV": -8.6, "upper_mark_eV": -0.3}, "C 2p": {"electrons_per_atom": 1.9, "centre_eV": -7.35, "lower_mark_eV": -11.6, "upper_mark_eV": -3.7}, "O 2p": {"electrons_per_atom": 4.7, "centre_eV": -4.33, "lower_mark_eV": -8.4, "upper_mark_eV": -1.6}}, "shares_within_0.3_eV_of_the_valence_band_top_percent": {"O 2p": 45, "Sn 5s": 31, "Sn 5p": 16, "C 2p": 3, "the rest": 5}, "shares_within_0.3_eV_of_the_conduction_band_bottom_percent": {"C 2p": 46, "O 2p": 45, "Sn 5p": 5, "the rest": 4}, "shares_of_the_highest_filled_state_percent": {"O 2p": 51, "Sn 5s": 26, "Sn 5p": 13, "C 2p": 4, "the rest": 6}, "shares_of_the_lowest_empty_state_percent": {"C 2p": 46, "O 2p": 40, "Sn 5p": 10, "the rest": 4}}, "ground_state": {"method": "r²SCAN+rVV10", "program": "our DFT code", "energy_above_hull_meV_per_atom": 170, "magnetic_order": "none"}, "notes_on_the_results": {"notes": ["What a shell has below the lowest energy that is counted, as in the 2s bands of N, O and F, is left out, so its count can be short. That limit may run through a band here, so the marks and centres of C 2p may depend on it."]}, "run_times": {"this_property": ["Our DFT code, r²SCAN+rVV10 single point with density of states (14 atoms, 6×6×6 k-mesh, 12×12×12 k-mesh for the density of states): 21 s on 16 vCPUs (AMD EPYC)."]}}